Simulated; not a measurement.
{"formula": "AgTeBr4", "space_group": "Cccm", "property": "electric field gradients and quadrupole couplings", "method": {"name": "r²SCAN+rVV10", "program": "dft", "known_error": "In our tests on 74 crystals, 83 quadrupole couplings of various elements lay typically 10% from the measured ones, and within 25% four times in five, though small ones can be far off."}, "notes": ["The gradients are for atoms at rest. Vzz is the tensor's principal value of largest size. A coupling is the size of eQVzz/h, for the isotope's tabulated quadrupole moment Q (Stone, IAEA, INDC(NDS)-0833, 2021). A site's number counts its element's sites in the structure's order.", "Spin–orbit coupling is left out, which can move the gradients at and beside Te. In our tests it moved some heavy elements' by next to nothing, and Bi's in Bi₂Se₃ by over half."], "caution": "Some of these results are doubtful; see the notes after them.", "values": {"sites": {"Ag": {"Vzz_1e21_V_per_m2": 1.09, "asymmetry": 0.05}, "Te": {"Vzz_1e21_V_per_m2": 39.7, "asymmetry": 0.03}, "Br1": {"Vzz_1e21_V_per_m2": 54.9, "asymmetry": 0.23, "Vzz_axis": "towards a neighbouring Te", "isotope": "79Br", "quadrupole_coupling_size_MHz": 410, "highest_NQR_line_MHz": 207}, "Br2": {"Vzz_1e21_V_per_m2": 30.7, "asymmetry": 0.04, "Vzz_axis": "along b (towards a neighbouring Te)", "isotope": "79Br", "quadrupole_coupling_size_MHz": 229, "highest_NQR_line_MHz": 114}}}, "structure": {"cell": {"a": 8.012, "b": 11.297, "c": 8.102}, "sites": [["Ag", "4a", 0, 0, 0.25], ["Te", "4e", 0.25, 0.25, 0], ["Br", "8h", 0, 0.2547, 0.25], ["Br", "8l", 0.2505, 0.0102, 0]], "relaxed_in": "r²SCAN+rVV10", "starting_structure": "a calculated one from the Alexandria database"}, "ground_state": {"method": "r²SCAN+rVV10", "program": "dft", "energy_above_hull_meV_per_atom": 45, "magnetic_order": "none"}, "notes_on_the_results": {"notes": ["By Löwdin's projections, Br1's p orbital along the axis of Vzz holds 1.44 electrons, and the two across it 1.93 each on average; Br2's p orbital along the axis of Vzz holds 1.58 electrons, and the two across it 1.89 each on average. These counts move charge from anions to cations, so they compare only between sites with like neighbours, and to about 0.03 electron. In our tests such counts followed large changes of a gradient, but not always those of about 10%.", "At Ag and Te, a coarser mesh of k-points may change the gradient by up to a quarter, or by 0.04 × 10²¹ V/m² where it is small.", "The remaining notes are on the crystal's structure and ground state.", "In our runs, under 1% of the halogen-rich crystals that began from a measured structure were metals without moments. So the real crystal may distort, split its valences or take moments, and have a gap, though HSE06 seldom opened one in such a metal's own structure."]}, "run_times": {"this_property": ["r²SCAN+rVV10 single point with electric field gradients, 2 runs (12 atoms): 10 s (512 k-points) and 15 s (216 k-points) on 16 vCPUs.", "r²SCAN+rVV10 single point (12 atoms, 216 k-points): 16 s on 16 vCPUs (Intel Xeon).", "Together these used 11 vCPU-minutes."]}}